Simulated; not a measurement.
{"formula": "BaMg9Al2", "space_group": "I4_1/amd", "property": "optical response and colour of a metal", "method": {"name": "r²SCAN", "program": "dft", "known_error": "In our tests on 21 metals, its reflectance near 633 nm missed the measured one by 4 percentage points in the median, but by 19 to 28 in copper, TiN and AuAl₂, and in an earlier test by 38 in VN."}, "notes": ["The spectrum is that of independent particles, without local fields or spin–orbit coupling. The free electrons' damping isn't calculated, but taken as 0.1 eV. The transitions between bands are smeared by 0.1 eV, and their lifetimes, which would smooth peaks and dips, are left out.", "A reflectance is a flat surface's at normal incidence, and the colour is that of its mirror reflection in daylight. They and ε are means over polarisations. The film is free-standing and has that mean ε, and the sunlight is AM1.5G. The sphere is far smaller than the wavelength, and a value for a range is a mean over photon energy.", "The lowest plasmon is taken as the first energy at which ε₁ rises through zero with an ε₂ under 2, or under 5 if that zero is sharp. The strongest peak of energy loss can lie far higher. Over 8 eV ε₁ often grazes zero, so the plasmon can be many eV wide, and another zero could have counted. Its energy hasn't been tested against measurement."], "values": {"unscreened_plasma_energy_of_free_electrons_eV": 2.94, "least_unscreened_plasma_energy_over_polarisations_eV": 2.6, "polarisation_of_plasmon_and_onset": "along c", "lowest_plasmon_eV": 10.68, "interband_onset_eV": null, "reflectance_percent": {"450 nm": 80, "550 nm": 77, "633 nm": 76, "650 nm": 75}, "permittivity_at_633_nm": {"ε1": -22, "ε2": 26}, "interband_ε2": {"0.5 eV": 97, "0.75 eV": 75, "1 eV": 61, "1.25 eV": 60, "1.5 eV": 46, "2 eV": 24, "3 eV": 6.5, "5 eV": 1.5}, "plasmonic_quality_−ε1/ε2_at_633_nm": 0.86, "colour_CIELAB": {"L*": 90, "a*": 0, "b*": -2, "C*": 2}, "sunlight_absorbed_by_an_opaque_piece_percent": 24, "daylight_through_a_10_nm_film_percent": 17, "width_of_hyperbolic_range_eV": 0.0, "absorption_of_a_small_sphere_in_water_um2_per_um3": {"400 to 700 nm": 9.4, "700 to 1350 nm": 2.6}, "mean_interband_ε2_from_800_to_2500_nm": 65}, "structure": {"origin_choice": 2, "cell": {"a": 12.144, "c": 7.91}, "sites": [["Ba", "4a", 0, 0.75, 0.125], ["Mg", "4b", 0, 0.25, 0.375], ["Mg", "32i", 0.1239, 0.0485, 0.1873], ["Al", "8d", 0, 0, 0.5]], "relaxed_in": "r²SCAN", "starting_structure": "a calculated one from the Alexandria database"}, "ground_state": {"method": "r²SCAN", "program": "dft", "energy_above_hull_meV_per_atom": 4, "magnetic_order": "none"}, "notes_on_the_results": {"notes": ["The free electrons' plasma energy is 2.94 eV (2.6 across c and 3.5 along c). The plasmon is given for light polarised along c, where the crystal conducts best. That polarisation's ε₁ first rises through zero at 1.02 eV, but with an ε₂ of 53 that is too damped to count as a plasmon. The lowest zero that is sharp, or has little loss, is the plasmon at 10.68 eV.", "For light polarised along c, the ε₂ of the transitions between bands is already over 1 at 0.3 eV, the lowest energy that is looked at, so no onset is given. A clear window, in which it stays under 1 just above the plasmon, is looked for only where the plasmon lies under 5 eV.", "The absorption of a small sphere of it in water has no strong, clear peak between 0.5 and 5 eV, but rises to 308 μm² per μm³ by 5 eV. The sphere's plasmon needs ε₁ near −3.5 and a small ε₂.", "From 0.48 eV to 0.69 eV, ε₁ is negative for one polarisation and positive for another, and that is the widest of several such stretches. But to count as hyperbolic it has to be larger in size than ε₂ in both, and no such range is 0.05 eV wide. Within that stretch it comes nearest at 0.58 eV, where ε is 6.3 + 99i across c and −40 + 78i along c."]}, "run_times": {"this_property": ["r²SCAN single point with independent-particle optics (24 atoms, 108 k-points, 54-point k-mesh for the optics, 280 bands, k·p interpolation between the k-points): 62 s on 16 vCPUs (AMD EPYC)."]}}